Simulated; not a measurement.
{"property": "XPS core-level shifts at a defect", "host": "orthorhombic Si₂N₂O", "formula": "Si2N2O", "space_group": "Cmc2_1", "defect": "F on a site of O next to P on a site of Si", "symbol": "F_O–P_Si(-2)", "charge": -2, "series": ["Core-level shifts of F in orthorhombic Si₂N₂O", "Core-level shifts of P in orthorhombic Si₂N₂O", "Core-level shifts of the host's atoms around a guest on a site of O next to P on a site of Si in orthorhombic Si₂N₂O"], "method": "Every value is calculated by DFT, and not measured, in the plane-wave PAW program VASP 6.6.1. The cell has 160 sites, on a lattice from r²SCAN in our DFT code, with one mean-value k-point, a cutoff of 410 eV and the PAW files F, N, O, P_GW and Si_GW. The start is the lowest state of this charge in an earlier search of many sites, shapes and spins, in r²SCAN and HSE06. Its relaxation is in the meta-GGA r²SCAN, as a closed shell. That state's bonds, charges and core levels are used to choose at most three atoms, within 5.5 Å of the defect. On that structure, r²SCAN, the screened hybrid HSE06 and the GGA PBEsol give each one's binding energy as the difference of two total energies (ΔSCF), without and with a whole core hole. Its electron leaves the cell, the valence electrons relax, and the atoms and the other core electrons are held. The hole has no spin, and there is no spin–orbit coupling. Such an energy holds a constant of the PAW file, so only its shift is given, from a reference in the same supercell. Our own code aligns each cell with the perfect one by its far atoms' core levels, and takes out the potential of a charged defect's images, as Kumagai and Oba's point charges (Phys. Rev. B 89, 195205) in the crystal's calculated static permittivity. Bader charges are from critic2, with the smooth valence density summed in the whole density's basins, so they can differ from all-electron ones. The warm-ups start from neutral atoms' density, which in a charged cell draws a harmless warning from VASP's mixer (BRMIX).", "definitions": "A positive shift is to a higher binding energy. It's that between two peaks of one sample, with one Fermi level, in the limit of few defects. A defect that moves the Fermi level also moves all the peaks together, which isn't counted. A charged defect's own potential is counted, with no screening by free carriers or by a nearby defect of the other sign. The initial-state part is from the Kohn–Sham core level in the ground state, and the screening part is the rest, which is negative where the electrons screen the hole better than at the reference. The final state is the one that an SCF with a closed shell reached, and there are no satellites, widths or intensities. Few atoms lie beside a dilute defect, so a shift doesn't show that its peak could be seen. A small v is a vacancy.", "lab_check": "This method missed its lab check, whose mark was a mean miss of 25%. On 36 shifts of a host's atom with one or two known bonds changed, r²SCAN's mean miss was 0.63 eV, or 56% of the measured shifts' mean size (59% in HSE06 and 52% in PBEsol). Of the 34 that were measured at 0.3 eV or more, it gave 33 the right sign and 1 almost no shift, but it gave the smaller shift of Si–H in silicon the wrong sign. All are lines of O, C, Si, Ge or As, so no metal's line was checked, and none was measured at a lone defect in a bulk crystal. They are of the same bond at a surface, at an interface or in a film, where its strain, screening and charge differ. Our shift was too large in 13 of the 14 where our defect was charged (mostly O–H), and too small in 15 of the 22 where it was neutral. On 6 shifts between two forms of a guest, mostly in heavily doped or implanted samples, r²SCAN's mean miss was 2.55 eV (89%), with every sign right. Most of that miss is from two shifts in SiO₂ between forms of opposite charge, which it made about 2.5 times too large.", "known_error": "In our tests in r²SCAN, a cell about twice as large moved 35 shifts at 16 charged defects by a mean 0.02 eV (1.5% of their mean size) and at most 0.08, and 12 shifts at 6 neutral ones by a mean 0.04 eV (6%) and at most 0.15, at a deep defect in silicon. A cutoff of 600 eV with harder PAW files for the light elements moved 20 shifts by a mean 0.01 eV (0.7%). Like atoms' core levels in the perfect cells differ by up to 0.04 eV, and mostly by under 0.01, so a shift of under 0.1 eV means little. Searching 61 defects again, with three times the random moves, found a lower state at 7 of their 183 stable charges (4%).", "notes": ["In our tests on a few gas molecules, the frozen core of this PAW file for P made P 2p shifts about 8% larger than all-electron ΔSCF's in PySCF.", "In our tests on a few gas molecules, the frozen core of this PAW file for Si made Si 2p shifts about 10% larger than all-electron ΔSCF's in PySCF with bonds to F or Cl, and about 20% with bonds to O."], "lines": [{"line": "F 1s", "atom": "F1", "which": "the defect's own F", "neighbours_in_r²SCAN": "1 Si at 1.59 Å", "Bader_charge_in_r²SCAN_e": -0.85, "against": "the line of F_O(+1) in the same crystal", "shift_eV": {"r²SCAN": -4.25, "HSE06": -4.26, "PBEsol": -4.1}, "agreement_between_methods": "The three methods agree on the sign. They span 0.16 eV, or 4% of their mean size.", "parts_in_r²SCAN_eV": {"initial_state": -4.56, "screening": 0.31}, "alignment_and_images_included_in_r²SCAN_eV": -1.59, "reference_sites_in_r²SCAN": [{"neighbours": "2 Si at 1.79 Å", "Bader_charge_e": -0.92}]}, {"line": "P 2p", "atom": "P2", "which": "the defect's own P", "neighbours_in_r²SCAN": "2 N at 1.78 to 1.81 Å and 1 Si at 2.25 Å", "Bader_charge_in_r²SCAN_e": 0.66, "against": "the line of P_Si(+1) in the same crystal", "shift_eV": {"r²SCAN": -7.36, "HSE06": -7.42, "PBEsol": -6.9}, "agreement_between_methods": "The three methods agree on the sign. They span 0.52 eV, or 7% of their mean size.", "parts_in_r²SCAN_eV": {"initial_state": -6.96, "screening": -0.4}, "alignment_and_images_included_in_r²SCAN_eV": -1.58, "reference_sites_in_r²SCAN": [{"neighbours": "1 O at 1.56 Å and 3 N at 1.64 to 1.65 Å", "Bader_charge_e": 3.56}]}, {"line": "Si 2p", "atom": "Si3", "which": "the Si whose bonds the defect changes most, or one of several such, which is on or near a site of its own, 1.6 Å from the nearest part of the defect", "neighbours_in_r²SCAN": "1 F at 1.59 Å and 3 N at 1.71 to 1.72 Å", "Bader_charge_in_r²SCAN_e": 3.13, "against": "the line of Si in the perfect crystal", "shift_eV": {"r²SCAN": -0.71, "HSE06": -0.7, "PBEsol": -0.72}, "agreement_between_methods": "The three methods agree on the sign. They span 0.02 eV, or 3% of their mean size.", "parts_in_r²SCAN_eV": {"initial_state": -0.8, "screening": 0.09}, "alignment_and_images_included_in_r²SCAN_eV": -1.0, "reference_sites_in_r²SCAN": [{"neighbours": "1 O at 1.63 Å and 3 N at 1.72 to 1.73 Å", "Bader_charge_e": 3.13}]}], "structure_in_r²SCAN": {"shape": "One F lies on a 2-fold site of O, with 1 Si at 1.59 Å. One P lies between the sites, with 2 N at 1.78 to 1.81 Å and 1 Si at 2.25 Å. A 4-fold site of Si is empty, 1.79 Å from the F and 1.94 Å from the P. Those two atoms are 3.61 Å apart.", "largest_force_eV_per_Å": 0.03, "triplet_above_the_closed_shell_at_this_structure_and_k_point_eV": 3.16, "nearest_and_most_shifted_atoms": {"columns": "atom, x, y and z (Å from the defect's middle), Bader charge (e), and initial-state shift (eV; F 1s, N 1s, O 1s, P 2p and Si 2p) from its own site in the perfect crystal, or for one of the defect's own atoms from its reference", "rows": ["F1 1.756 0.329 0.032 -0.85 -4.56", "P2 -1.798 -0.268 0.279 +0.66 -6.96", "Si3 3.256 -0.052 -0.309 +3.13 -0.80", "N4 -0.527 -1.546 0.469 -2.19 -1.56", "N5 -0.954 1.286 0.496 -2.20 -1.90", "N6 -0.187 -0.160 -2.188 -2.21 -3.74", "Si7 -1.372 0.949 2.125 +3.07 -1.89", "N8 4.214 1.170 0.434 -2.31 -0.72", "N9 3.569 -1.567 0.437 -2.31 -0.80", "Si10 -1.233 -2.847 -0.350 +3.12 -1.46", "O11 -2.840 -2.752 -0.093 -1.65 -1.29", "N12 3.558 -0.208 -1.983 -2.31 -0.76", "Si13 -0.024 -1.667 2.088 +3.12 -1.40", "Si14 0.064 -1.659 -2.742 +3.11 -2.22", "Si15 -1.178 0.994 -2.742 +3.12 -2.31", "O16 -2.910 0.952 2.765 -1.65 -1.56", "Si17 -1.260 2.701 -0.347 +3.12 -1.62", "N18 -0.911 2.573 -2.023 -2.31 -1.57", "N19 -0.870 2.515 2.901 -2.30 -1.62"]}, "references": {"F_O(+1)": "One F lies on a 2-fold site of O, with 2 Si at 1.79 Å.", "P_Si(+1)": "One P lies on a 4-fold site of Si, with 1 O at 1.56 Å and 3 N at 1.64 to 1.65 Å."}, "primitive_cell_Å": ["0.0000 0.0000 4.8559", "4.4423 2.7505 0.0000", "-4.4423 2.7505 0.0000"], "supercell_matrix": [[-2, 2, 1], [-2, -2, -1], [0, -2, 1]], "nearest_image_Å": 13.5}, "run_times": ["r²SCAN relaxation in VASP, with core levels and a triplet's single point, 3 runs (160 atoms): 799 to 2,368 s each on 16 vCPUs (AMD EPYC).", "r²SCAN relaxation of the perfect cell in VASP, with core levels (160 atoms): 292 s on 16 vCPUs (AMD EPYC).", "r²SCAN single point in VASP, and its Bader charges in critic2, 4 runs (160 atoms): 333 to 421 s each on 16 vCPUs (AMD EPYC).", "r²SCAN single points without a core hole and with each, in VASP, from a semilocal warm-up, 5 runs (160 atoms): 331 to 1,012 s each on 16 vCPUs (AMD EPYC).", "HSE06 single point without a core hole, in VASP, from a semilocal warm-up, 4 runs (160 atoms): 544 to 838 s each on 16 vCPUs (AMD EPYC, Intel Xeon).", "HSE06 single point with a core hole, in VASP, from a semilocal warm-up, 7 runs (160 atoms): 562 to 1,204 s each on 16 vCPUs (AMD EPYC, Intel Xeon).", "PBEsol single points without a core hole and with each, in VASP, from a semilocal warm-up, 5 runs (160 atoms): 149 to 479 s each on 16 vCPUs (AMD EPYC).", "PBEsol single point without a core hole, in VASP, from a semilocal warm-up (160 atoms): 70 s on 16 vCPUs (AMD EPYC)."]}